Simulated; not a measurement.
{"formula": "CoV5O12", "space_group": "P1", "property": "lattice thermal conductivity", "of": {"temperature_K": 600}, "method": {"name": "the phonons' Boltzmann equation with three-phonon, four-phonon and isotope scattering but none by spins, and wave-like tunnelling between branches, on forces from r²SCAN+U", "program": "The DFT code, phono3py 4.13 and FourPhonon 1.3, with our own scripts for the force constants", "known_error": "Our test against measurement left out runs that failed such a check."}, "notes": ["The crystal is taken as perfectly ordered, and any mixing of its elements on one kind of site, as in a solid solution, would usually lower the conductivity, and greatly if their masses differ widely.", "The forces are those of the ferromagnetic state that was calculated, at 0 K. Heat that the spins carry is left out, and so is their scattering of phonons. That scattering would lower the lattice's part, above all where the spins are disordered. In our test at 300 K, MnF₂, MnO and MnTe, and NiO and Fe₂O₃ with a U, came out at 0.7 to 1.4 times their measured conductivities, but Cr₂O₃ at 3.4 times.", "An element's sites are numbered in the order in which the structure lists them.", "Wavevectors q are in the reciprocal axes of the conventional cell.", "The remaining notes are on the crystal's structure and ground state.", "In our tests on oxides, the gap in r²SCAN with a U missed measured ones by 0.5 eV on average, and was about as often too wide as too narrow.", "r²SCAN+U can choose the wrong magnetic order, or give one to a crystal that really has none.", "With a U, an order of the d orbitals can distort a crystal far more than it really does."], "caution": "Some of these results are doubtful; see the notes after them.", "structure": {"cell": {"a": 5.761, "b": 6.696, "c": 6.713, "alpha": 83.94, "beta": 74.88, "gamma": 74.65}, "sites": [["Co", "1a", 0, 0, 0], ["V", "1a", 0.0046, 0.8864, 0.5236], ["V", "1a", 0.4861, 0.2945, 0.301], ["V", "1a", 0.4972, 0.1735, 0.8275], ["V", "1a", 0.5096, 0.7012, 0.7016], ["V", "1a", 0.9885, 0.4756, 0.1194], ["O", "1a", 0.0149, 0.0087, 0.2964], ["O", "1a", 0.1165, 0.2787, 0.9525], ["O", "1a", 0.187, 0.4415, 0.2877], ["O", "1a", 0.3048, 0.7456, 0.5363], ["O", "1a", 0.3932, 0.8936, 0.875], ["O", "1a", 0.4733, 0.182, 0.5352], ["O", "1a", 0.5223, 0.4655, 0.8118], ["O", "1a", 0.6001, 0.1234, 0.1072], ["O", "1a", 0.6888, 0.4606, 0.2585], ["O", "1a", 0.8085, 0.7161, 0.5571], ["O", "1a", 0.8801, 0.0504, 0.7229], ["O", "1a", 0.9741, 0.7047, 0.0002]], "relaxed_in": "r²SCAN+U (U = 2.3 eV on Co and 1 eV on V)", "starting_structure": "a calculated one from the Alexandria database"}, "values": {"conductivity_W_per_m_K": null}, "ground_state": {"method": "r²SCAN+U", "program": "dft", "energy_above_hull_meV_per_atom": 43, "magnetic_order": "ferromagnetic"}, "notes_on_the_results": {"notes": ["Those differ slightly, which adds to the error of any difference between the runs, and can by itself fail a check.", "The conductivity isn't settled, since the fitted force constants miss the cubic forces by 30.5%, where the limit is 25%. That is a failure of the fit, which in a magnet or a metal can come of the electrons changing their state as the atoms move.", "Its phonons' widths are on average 8.4% of their frequencies, where we trust this perturbation theory only up to 8%. Without four-phonon scattering, whose calculated rates are unsure once they are so high, the mean width would be 5.3%. The solution itself came to 1.48 W/(m K), as a mean over directions. That and the figures below may be far off, and count as no values. In our tests, crystals that were too anharmonic mostly came out at 0.4 to 0.9 times their measured conductivities, but CuI at 4 times. The force constants were fitted to the forces in 294 randomly displaced supercells, with Born charges found by perturbation theory with PBEsol+U, on the crystal as relaxed in that, with a U of 3.32 eV on Co and 2.4 eV on V.", "By direction, the solution came to 1.88 W/(m K) along a, 1.32 along b and 1.34 along c, and its principal values are 1.21, 1.36 and 1.88. The lowest lies 45° from b.", "The heat capacity is 2.82 MJ/(m³ K). In displacements as large as classical thermal motion's, the cubic forces are 26% of the harmonic ones. The strongest bonds set that figure, which says little of a loosely held atom. Over all the modes, most of which carry little heat, the phonons' widths are on average 8.4% of their frequencies, and would be 5.3% without four-phonon scattering. Four-phonon collisions make 35% of the scattering of those that carry the heat.", "Half of the heat is carried by phonons below 58 cm⁻¹, and nine tenths below 329, in a spectrum that reaches 961 and whose widest gap runs from 408 to 480. Half is carried by free paths of over 2.6 nm, in modes that hold 1.1% of the heat capacity. Half is carried by phonons that are faster than 2.7 km/s, and half by those that live longer than 1.0 ps. These medians follow whichever modes still carry the heat, so more scattering can raise them.", "By frequency, in steps of 100 cm⁻¹ from zero, the shares of the heat are 66, 17, 6, 2, 0, 4 and 1%, with 4% above 700. By branch, counted from the lowest at each wavevector, the first 6 carry 20, 26, 15, 3, 4 and 2%, and the other 48 together 30%.", "These are the 8 modes with the largest shares of the heat on this mesh of 441 wavevectors, each with its number of equivalent wavevectors, its frequency, speed and lifetime, and their joint share: branch 2 at q = (1/9, 0, 0), ×2, 23 cm⁻¹, 3.3 km/s, 19 ps, 3.7%; branch 2 at q = (0, 0, 1/7), ×2, 23 cm⁻¹, 3.1 km/s, 14 ps, 2.8%; branch 2 at q = (0, 1/7, 0), ×2, 25 cm⁻¹, 3.1 km/s, 13 ps, 2.5%; branch 1 at q = (1/9, 0, 0), ×2, 19 cm⁻¹, 3.1 km/s, 13 ps, 2.3%; branch 3 at q = (0, 0, 1/7), ×2, 41 cm⁻¹, 5.0 km/s, 4.5 ps, 2.3%; branch 3 at q = (0, 1/7, 0), ×2, 42 cm⁻¹, 5.1 km/s, 3.9 ps, 2.1%; branch 1 at q = (0, 1/7, 0), ×2, 18 cm⁻¹, 3.3 km/s, 8.1 ps, 1.8%; branch 1 at q = (0, 0, 1/7), ×2, 21 cm⁻¹, 3.0 km/s, 9.1 ps, 1.6%. The modes nearest Γ also stand for the longer waves that the mesh misses, so their shares, and those of the lowest frequencies, depend on the mesh. The four-phonon rates are sampled at random, so the lifetime and share of a mode that is scattered mostly that way can be far off.", "It would be 33% higher without four-phonon scattering, the same with one isotope of each element, and the same by relaxation times, which treat every collision as resisting the flow. Tunnelling between modes gives 52% of it, or 0.77 W/(m K), which is left out of the shares of the heat above. Our own correction for the longest sound waves, which phono3py's mesh samples poorly, gives 7% of the conductivity. In grains of 100 nm, whose walls scatter every phonon, it is 1.41 W/(m K), or 95% as much. That includes 0.77 W/(m K) of tunnelling, which was calculated again with the walls' scattering added to the modes' widths. Of the heat in those grains, tunnelling aside, half is carried below 67 cm⁻¹ and nine tenths below 484, and the lowest three branches carry 56%. With tunnelling, the conductivity within such a grain is 1.78 W/(m K) along a, 1.26 along b and 1.27 along c. Tunnelling isn't calculated again for the mean values without four-phonon scattering and with one isotope of each element, but is held at 0.77 W/(m K).", "By the fitted force constants, the lowest optical mode at Γ is 73 cm⁻¹, with 62% of its kinetic energy on O (14% on O3 and 11% on O10) and 32% on V; and the lowest mode of the waves that double the cell, at q = (1/2, 1/2, 0), is 5 cm⁻¹, with 52% of its kinetic energy on O, 38% on V and 11% on Co. Under 40 cm⁻¹ the fit can be off by tens of cm⁻¹, and can hide a weak instability. A mode can be low because its atoms are heavy, so these shares needn't show which atom is held most loosely.", "At 600 K its phonons are strongly damped. Heat then also shifts their frequencies, which is left out, and can change the value by a third or more.", "A separate calculation of its harmonic spectrum, by frozen waves, found no imaginary mode at its own wavevectors.", "The remaining notes are on the crystal's structure and ground state.", "The crystal's structure is within 0.1 Å of space group C2.", "The crystal's relaxation began in space group C2 with 18 atoms in the primitive cell, and didn't keep that symmetry."]}, "run_times": {"this_property": ["Drawing of randomly displaced supercells: 5 s on 4 vCPUs (AMD EPYC).", "r²SCAN+U single point, 298 runs (spin-polarised): from 55 s (54 atoms, 30 k-points) to 39 min (90 atoms, 20 k-points) on 16 vCPUs, summing to 22 h.", "r²SCAN+U single point (72 atoms, 3×3×3 k-mesh, spin-polarised): 18 min on 16 vCPUs (AMD EPYC).", "r²SCAN+U single point (90 atoms, 24 k-points, spin-polarised): 65 min on 32 vCPUs (Intel Xeon).", "r²SCAN+U single point, with its SCF unconverged (90 atoms, 24 k-points, spin-polarised): 39 min on 16 vCPUs (AMD EPYC).", "PBEsol+U single point, 8 runs (18 atoms, 36 k-points, spin-polarised): from 10 s (light settings) to 28 s on 4 vCPUs (AMD EPYC), summing to 2.3 min.", "PBEsol+U single point (18 atoms, 256 k-points, spin-polarised): 31 s on 16 vCPUs (AMD EPYC).", "PBEsol+U search for the lowest filling of the orbitals, 2 runs (18 atoms, 12 k-points, spin-polarised, light settings): 12 s to 2.1 min each on 4 vCPUs (AMD EPYC).", "PBEsol+U relaxation, 2 runs (18 atoms, spin-polarised): 27 s (175 k-points, 2 steps) and 78 s (80 k-points, 8 steps) on 16 vCPUs.", "PBEsol+U single point with band energies, 2 runs (18 atoms, 175 k-points, spin-polarised): 21 s (bands at 37 k-points) and 41 s (bands at 296 k-points) on 16 vCPUs (AMD EPYC).", "PBEsol+U DFPT permittivity and Born charges with their ground state (18 atoms, 175 k-points, 640-point k-mesh for the field's response in a reduced basis, spin-polarised): 13 min on 32 vCPUs (AMD EPYC).", "phono3py and FourPhonon, phonon Boltzmann transport with three-phonon scattering and randomly sampled four-phonon processes, after a fit of force constants to given forces (18 atoms, 441 three-phonon q-points): 60 min on 32 vCPUs (AMD EPYC).", "Together these used 449 vCPU-hours."]}}